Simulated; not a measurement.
{"formula": "LaInGeS4", "space_group": "P2_1", "property": "band gap under pressure", "method": {"name": "r²SCAN+rVV10, from cells of slightly less and more volume with the shape and atoms relaxed, at 0 K", "program": "dft", "known_error": "In our tests of r²SCAN on nine mostly stiff crystals without moments, the gap's dE/d ln V was on average 1.0 eV from the measured one and its dE/dP 7 meV per GPa, though a soft crystal's error per GPa can be many times that."}, "notes": ["The remaining notes are on the crystal's structure and ground state.", "The gap in r²SCAN+rVV10 is typically 20 to 30% too narrow, by our tests."], "caution": "Some of these results are doubtful; see the notes after them.", "structure": {"cell": {"a": 6.658, "b": 6.712, "c": 8.517, "beta": 107.42}, "sites": [["La", "2a", 0.2355, 0, 0.0554], ["In", "2a", 0.2801, 0.0933, 0.5676], ["Ge", "2a", 0.2111, 0.5316, 0.8064], ["S", "2a", 0.0244, 0.2744, 0.2364], ["S", "2a", 0.0147, 0.2599, 0.7778], ["S", "2a", 0.4046, 0.5675, 0.0688], ["S", "2a", 0.4103, 0.5181, 0.6423]], "relaxed_in": "r²SCAN+rVV10", "starting_structure": "a calculated one from the Open Quantum Materials Database"}, "values": {"gap_slope_with_pressure_meV_per_GPa": -193, "gap_slope_with_log_volume_eV": 4.1, "least_direct_gap_slope_with_log_volume_eV": 0.88, "hydrostatic_bulk_modulus_GPa": 21.2}, "ground_state": {"method": "r²SCAN+rVV10", "program": "dft", "energy_above_hull_meV_per_atom": 126, "band_gap_eV": 1.71, "magnetic_order": "none"}, "notes_on_the_results": {"notes": ["With 2% less and more volume (steps of 0.02 in ln V), and the shape and atoms relaxed, the pressure changes by +0.45 and −0.39 GPa, which is a bulk modulus of 21.2 GPa. Each 1% of volume changes a by 0.21%, b by 0.34% and c by 0.40%, and the angles too.", "The r²SCAN+rVV10 gap changes by −85 meV when squeezed and by +79 meV when stretched, so dE/d ln V is 4.10 eV and dE/dP is −193.2 meV per GPa.", "The least direct gap changes by −16 meV when squeezed and by +20 meV when stretched, so its dE/d ln V is 0.88 eV and its dE/dP is −41.7 meV per GPa.", "A slope of under 1 eV in the volume is within the method's error, so even its sign is unsure.", "The remaining notes are on the crystal's structure and ground state.", "The crystal's relaxation moved far from the starting structure."]}, "run_times": {"this_property": ["r²SCAN+rVV10 relaxation in a fixed cell, 9 runs (14 atoms, 120 k-points): from 15 s (1 step) to 47 s (5 steps) on 16 vCPUs (AMD EPYC), summing to 5.0 min.", "r²SCAN+rVV10 single point with band energies, 3 runs (14 atoms, 24 k-points, bands at 51 k-points): 12 to 13 s each on 16 vCPUs (AMD EPYC), summing to 37 s.", "Together these used 89 vCPU-minutes."]}}